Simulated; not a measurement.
{"title": "A matched pair for the selective deposition of Ru: Ru(tmm)(CO)₃, with CF₃C₂H₄SH as the inhibitor, on TiN(100) and on SiO₂", "precursor": "Ru(tmm)(CO)₃ [tricarbonyl(trimethylenemethane)ruthenium]", "inhibitor": "CF₃C₂H₄SH [3,3,3-trifluoropropanethiol]", "series": ["Selective deposition: Ru(tmm)(CO)₃ [tricarbonyl(trimethylenemethane)ruthenium], after each inhibitor, on two surfaces. The first is bare TiN(100), and the second is amorphous SiO₂ with 4.1 OH per nm²"], "method": "Plane-wave PAW DFT, on periodic slabs. Learned potentials quenched any glass and proposed the poses and paths, and r²SCAN+rVV10 refined the lowest, so it gives the structures, bond lengths and charges. The other functionals' energies are single points on those structures, with hybrids only where the slab has a gap. A lower pose or path may exist, and only a few sorts of first reaction were searched. On a layer those were up to three sorts at what is left of the surface, and one attack on the inhibitor.", "known_errors": "Such calculations failed our test of whether they predict a measured selectivity. A kinetic rule, which we fixed beforehand, turned their energies into a call of growth on one surface, on the other, or with no selectivity. It was right for 22 of 50 published cases (44%), where always saying “no selectivity” is right for 25. Of the 25 selective cases it got 6 and had 3 backwards, and it called 9 of the other 25 selective. Where all the functionals agreed it was right for 19 of 38. On 24 further cases it got 11, as does that same guess. This tests the slabs, the energies and that rule together, and says nothing of any one energy's accuracy. The simpler comparisons of rates that are given here weren't tested themselves, and neither they nor the methods' agreement should be read as a forecast of whether or where a film grows. Each surface is one small, ideal patch, which is taken to stay as it is. A rate is that of the most reactive site that was found, however scarce, so a face with few such sites can seem as reactive as one with many. Steps, grain boundaries, dirt, later reactions, the precursor's decomposition in the gas and the growth of nuclei are left out, so a ratio of first steps' rates isn't a film's selectivity. This method's transition states missed our check against measurements: r²SCAN+rVV10 put 18 of 19, mostly of small molecules on silicon and metals, lower against the gas than experiments do, and was off by 0.38 eV on average (76% of their mean size, or 3.7 decades in a rate at 250 °C), and rev-vdW-DF2 by 0.30 eV (59%). A second check judged r²SCAN+rVV10's mean errors by pass marks that we fixed beforehand. Its measurements are mostly of small molecules, and its desorptions mostly of weakly bound ones, near 200 K. The 55 free-energy barriers to desorption from metals were 22% off, mostly too high, which passes, but is no better than guessing one value for all (rev-vdW-DF2 was 30% off, mostly too low, and misses). Without Au and Ag r²SCAN+rVV10's error is 32%, which would miss. The 31 on bare oxides and graphite were 18% off, which passes (rev-vdW-DF2 was 29% off, and misses). The 20 prefactors of desorption were 1.5 decades off, mostly too high, which only just passes, but is no better than guessing one value for all. The 16 free-energy barriers to a first reaction on metals were 26% off, mostly too low, which misses (rev-vdW-DF2 was 26% off, mostly too low, and misses). The 14 free-energy barriers to a layer's decomposition on metals were 51% off, mostly too high, which misses, and is no better than guessing one value for all (rev-vdW-DF2 was 50% off, and misses). The worst was four times too high, in a perfect layer that left its fragments no free site, and 3 more layers gave no value. The 10 chances that a precursor reacts at a collision were 4.2 decades off, too high in 8, which misses, and is no better than guessing one value for all (rev-vdW-DF2 was 4.0 decades off, too high in 8, and misses). About half of those references are our estimates from the dose that saturates a face, whereas the calculation is for its best site. The 12 chances that H₂ or CH₄ reacts at a collision with a metal were 1.6 decades off, too high in 12, which passes (rev-vdW-DF2 was 1.0 decades off, too high in 10, and passes). The 43 full layers' densities were 27% off, which misses. On metals the outcome was right for 42 of 43 molecules that react on heating, and 18 of 27 that leave whole, which misses. Another 5 of its slowest cases hadn't ended. No rate was checked for a precursor of Mo, Ru or Hf, on a native oxide, or for any precursor on a layer. The SiO₂ slab isn't in its lowest form. The values here count from the slab as it was prepared, unless they say otherwise.", "definitions": "Energies are electronic ones, in eV, with no zero-point term. A binding energy, a top and a reaction energy count from the surface and the molecule apart, and are negative where they lie lower. A reaction's top is its highest saddle, or what stands in for one, and its products may lie higher still. Its barrier is that top above the whole molecule's bound state, as it's given. No barrier was searched between that state and the gas or a path's start, so the desorption barrier is taken as the binding's size. A reaction's values are those of the site where its path was followed, and its product may lie lower at another. A table of the fastest reaction's rates takes each method's own fastest at each temperature. But on a layer each reaction's way in from the gas was followed too, and gives the top where it's the harder step. A layer's loss counts from the intact layer, with any co-reactant apart. It's that of one of the better-held molecules, so a weaker one may go sooner, and the last ones later. A method that has no value for it is given r²SCAN+rVV10's in the fates. Those and the uptakes are a freshly dosed layer's, before any co-reactant. A star marks what is bound to the surface, and ·H a molecule or ligand that has taken up a hydrogen.", "rates": {"about": "Rates are by transition-state theory, from each named method's energies on r²SCAN+rVV10's structures, with a value for each temperature. The spread is the range of the methods' logarithms. rev-vdW-DF2 and optB88-vdW are close kin, so their agreement shows little. Gases are ideal, with their translation, rigid rotation, symmetry number and spin. Calculated vibrations are r²SCAN+rVV10's harmonic ones, of the whole molecule and of the surface's light atoms that it engages. A small imaginary one counts as real, and any under 50 cm⁻¹ is raised to that. Estimated vibrations come from a rule of ours, which turns a gas's rigid motions into soft vibrations and is fitted to calculated ones, so their prefactors are only typical ones. On 919 calculated states, most of them outside that fit, it misses the free energy's thermal part by 12% on average (about 13-fold in a rate at 280 °C), and by far more with bulky ligands, so it's shifted to match a like calculated state where there is one. For a bulky precursor that is bonded or reacting on an insulator's layer, that shift instead comes from fits of ours to how tightly its structure is held, made on about 4,000 calculated states. With each face left out in turn, they miss those states' thermal part by 5% on average (about threefold in a rate at 250 °C). They're less sure in the most crowded states, and at a top that is no saddle. On a conductor's layer the same fits are used, and are less sure, since they were made on insulators. They're corrected there by half of their mean miss on the clean face, for that precursor or else for others. Every site is taken to cover 0.2 nm², to match the calculated one, to ignore its neighbours and to trap each molecule that strikes it while it's empty. Desorption follows from that by detailed balance. “At once” marks a constant over kT/h, about 10¹³ s⁻¹, where this theory fails and no spread is given. A reaction's rate is how fast an unreacted site is converted for good, if that were its only reaction. A product can fall back until its by-product leaves, or until a further step uses it up, which is assumed to take a second. Only the time that a site spends unreacted is counted, so a rate can exceed that step's. A layer's group that leaves as a molecule counts as lost only once it's in the gas. An H atom that splits off an arriving molecule on a metal is assumed not to return. The rate includes the wait for a molecule, so it can't exceed the collisions, and methods that all reach that limit may still differ on the barrier. Tunnelling, other conformers and a weakly bound molecule's free gliding are left out, so the spread isn't the whole error. These are single steps on an ideal face, and not rates of growth.", "celsius": [150, 250, 350], "pressures_Pa": {"precursor": 10, "inhibitor": 100}}, "surfaces": {"TiN(100)": {"is": "bare TiN(100)", "work_function_eV": {"r²SCAN+rVV10": 2.79}}, "SiO₂": {"is": "amorphous SiO₂ with 4.1 OH per nm²", "note": "This is one patch of 1.5 nm² of one glass, whose sites differ from each other and from other patches'. It has strained small rings, and hollows about 5 Å deep.", "its_form_here": "These are the values of another form of the surface, 0.02 eV below the prepared one in r²SCAN+rVV10, to which it relaxed once a molecule was taken off.", "slab's_band_edges_from_the_vacuum_eV": {"r²SCAN+rVV10": {"highest_filled": -7.92, "lowest_empty": -1.73}, "HSE06-D3(BJ)": {"highest_filled": -8.86, "lowest_empty": -1.55}}}}, "precursor_on_the_clean_surfaces": {"TiN(100)": {"cell": "1.16 nm², 104 atoms before the gas, 3×3 k-points and 540 eV", "whole_molecule": {"held_by": "2 bonds between its C and the face's Ti and 3 bonds between its O and the face's Ti", "shortest_distances_Å": {"its C to the face's Ti": 2.13, "its O to the face's Ti": 2.13}, "its_most_stretched_bond": "C–O, by 8%", "bader_charge_of_the_bound_molecule_e": -1.15, "binding_energy_eV": {"r²SCAN+rVV10": -1.53, "rev-vdW-DF2": -1.04, "optB88-vdW": -1.26, "spread": "0.49 eV (32%)"}, "vibrations": "calculated", "desorption": {"log10_prefactor_per_second_at_250_C": 19.3, "log10_rate_constant_per_second": {"r²SCAN+rVV10": [1.7, 5.1, 7.4], "rev-vdW-DF2": [7.6, 9.9, 11.4], "optB88-vdW": [5.0, 7.8, 9.6], "spread": [5.9, 4.8, 4.0]}}}, "fastest_reaction_by_r²SCAN+rVV10_at_250_C": {"equation": "Ru(tmm)(CO)₃ → Ru(tmm)(CO)₂* + CO*", "doubts": ["Some of these results are doubtful; see the notes after them."], "sort": "scission of its Ru–CO bond", "lengths_at_its_top_Å": {"Ru–C, parting": 2.74}, "bader_charge_of_the_gas's_atoms_at_its_end_e": -1.15, "reaction_energy_eV": {"r²SCAN+rVV10": -1.75, "rev-vdW-DF2": -1.32, "optB88-vdW": -1.57, "spread": "0.43 eV (25%)"}, "vibrations": "calculated", "log10_prefactor_per_second_at_250_C": 13.1, "notes_on_the_results": {"doubts": ["By r²SCAN+rVV10 at 250 °C its product mostly falls back, so its rate rests on the assumed further step, and would be higher if that is quicker, as when its parts move apart on the metal or one of them desorbs.", "Its reaction energy is that of a lower form of the product, to which no way was calculated."]}}, "other_reactions": [{"equation": "Ru(tmm)(CO)₃ → RuC₇H₆O₃*, with new covalent bonds", "r²SCAN+rVV10": {"reaction_energy_eV": -1.32}, "notes_on_the_results": {"doubts": ["At 250 °C its product mostly falls back."]}}, {"equation": "Ru(tmm)(CO)₃ → C₇H₅O₃Ru* + H*, by C–H scission, with the H going to the face's N", "r²SCAN+rVV10": {"reaction_energy_eV": 0.11}, "notes_on_the_results": {"doubts": ["At 250 °C its product mostly falls back."]}}]}, "SiO₂": {"cell": "1.45 nm², 101 atoms before the gas, 1×1 k-points and 540 eV", "whole_molecule": {"held_by": "1 hydrogen bond between its O and the face's H", "shortest_distances_Å": {"its O to the face's H": 2.04}, "bader_charge_of_the_bound_molecule_e": 0.04, "binding_energy_eV": {"r²SCAN+rVV10": -0.86, "rev-vdW-DF2": -0.73, "optB88-vdW": -1.06, "HSE06-D3(BJ)": -0.93, "ωB97M-V": -0.89, "spread": "0.33 eV (38%)"}, "vibrations": "calculated", "desorption": {"log10_prefactor_per_second_at_250_C": 17.6, "log10_rate_constant_per_second": {"r²SCAN+rVV10": [8.8, 10.5, 11.6], "rev-vdW-DF2": [10.3, 11.7, 12.7], "optB88-vdW": [6.3, 8.5, 9.9], "HSE06-D3(BJ)": [7.9, 9.8, 11.0], "ωB97M-V": [8.4, 10.2, 11.4], "spread": [4.0, 3.2, 2.8]}}}, "fastest_reaction_by_r²SCAN+rVV10_at_250_C": {"equation": "O–H* + Ru(tmm)(CO)₃ → O–Ru(CO)₃(tmm·H)*", "doubts": ["Some of these results are doubtful; see the notes after them."], "sort": "addition of the face's O–H to its tmm ligand and its Ru", "lengths_at_its_top_Å": {"O–H, parting": 1.51, "H–C, forming": 1.3, "Ru–O, forming": 3.41}, "bader_charge_of_the_gas's_atoms_at_its_end_e": 0.73, "reaction_energy_eV": {"r²SCAN+rVV10": -1.23, "rev-vdW-DF2": -1.05, "optB88-vdW": -1.39, "HSE06-D3(BJ)": -1.19, "ωB97M-V": -1.33, "spread": "0.34 eV (28%)"}, "vibrations": "calculated", "log10_prefactor_per_second_at_250_C": 12.0, "notes_on_the_results": {"doubts": ["By r²SCAN+rVV10 at 250 °C its product mostly falls back, so its rate rests on the assumed further step, and would be higher if that is quicker.", "Its reaction energy is that of a lower form of the product, to which no way was calculated."]}}, "other_reactions": [{"equation": "Ru(tmm)(CO)₃ → Ru(tmm)(CO)₂* + CO", "doubts": ["Some of these results are doubtful; see the notes after them."], "r²SCAN+rVV10": {"reaction_energy_with_the_by_product_in_the_gas_eV": 0.93}, "notes_on_the_results": {"doubts": ["Its saddle is very loose, or another motion's."]}}]}}, "inhibitor_on_the_clean_surfaces": {"TiN(100)": {"cell": "1.16 nm², 104 atoms before the gas, 3×3 k-points and 570 eV", "whole_molecule": {"held_by": "1 bond between its S and the face's Ti", "shortest_distances_Å": {"its S to the face's Ti": 2.68}, "bader_charge_of_the_bound_molecule_e": -0.07, "binding_energy_eV": {"r²SCAN+rVV10": -0.99, "rev-vdW-DF2": -0.82, "optB88-vdW": -0.97, "spread": "0.17 eV (17%)"}, "vibrations": "calculated", "desorption": {"log10_prefactor_per_second_at_250_C": 17.8, "log10_rate_constant_per_second": {"r²SCAN+rVV10": [7.1, 9.2, 10.5], "rev-vdW-DF2": [9.1, 10.8, 11.9], "optB88-vdW": [7.4, 9.4, 10.7], "spread": [2.0, 1.6, 1.4]}}}, "fastest_reaction_by_r²SCAN+rVV10_at_250_C": {"equation": "CF₃C₂H₄SH → C₃H₄F₃S* + H*, by S–H scission, with the H going to the face's N", "doubts": ["Some of these results are doubtful; see the notes after them."], "sort": "scission of its S–H bond at the face's N", "lengths_at_its_top_Å": {"S–H, parting": 1.52, "H–N, forming": 1.51}, "bader_charge_of_the_gas's_atoms_at_its_end_e": -0.31, "vibrations": "calculated and estimated", "log10_prefactor_per_second_at_250_C": 13.2, "notes_on_the_results": {"doubts": ["By r²SCAN+rVV10 at 250 °C its H could return within a second, so its rate holds only if that H is carried off."]}}, "other_reactions": [{"equation": "CF₃C₂H₄SH → C₃H₄F₃S* + H*, by S–H scission, on the face's metal atoms"}, {"equation": "CF₃C₂H₄SH → C₃H₄F₃S* + H*, by C–H scission, with the H going to the face's N", "doubts": ["Some of these results are doubtful; see the notes after them."], "notes_on_the_results": {"doubts": ["At 250 °C its product mostly falls back.", "Its reaction energy is that of a lower form of the product, to which no way was calculated."]}}]}, "SiO₂": {"cell": "1.45 nm², 101 atoms before the gas, 1×1 k-points and 570 eV", "whole_molecule": {"held_by": "1 hydrogen bond between its S and the face's H and 1 hydrogen bond between its F and the face's H", "shortest_distances_Å": {"its S to the face's H": 2.38, "its F to the face's H": 2.13}, "bader_charge_of_the_bound_molecule_e": 0.02, "binding_energy_eV": {"r²SCAN+rVV10": -0.82, "rev-vdW-DF2": -0.69, "optB88-vdW": -0.95, "HSE06-D3(BJ)": -0.76, "ωB97M-V": -0.84, "spread": "0.26 eV (32%)"}, "vibrations": "calculated", "desorption": {"log10_prefactor_per_second_at_250_C": 17.4, "log10_rate_constant_per_second": {"r²SCAN+rVV10": [8.9, 10.6, 11.6], "rev-vdW-DF2": [10.5, 11.8, 12.7], "optB88-vdW": [7.3, 9.2, 10.5], "HSE06-D3(BJ)": [9.6, 11.1, 12.1], "ωB97M-V": [8.7, 10.4, 11.5], "spread": [3.2, 2.6, 2.2]}}}, "fastest_reaction_by_r²SCAN+rVV10_at_250_C": {"equation": "OH* + CF₃C₂H₄SH → C₃H₄F₃S* + H₂O", "doubts": ["Some of these results are doubtful; see the notes after them."], "sort": "condensation of its S–H with the face's O–H group", "lengths_at_its_top_Å": {"S–H, parting": 2.26, "Si–O, parting": 1.97, "H–O, forming": 0.97, "Si–S, forming": 2.3}, "reaction_energy_with_the_by_product_in_the_gas_eV": {"r²SCAN+rVV10": 0.35, "rev-vdW-DF2": 0.34, "optB88-vdW": 0.17, "HSE06-D3(BJ)": 0.29, "ωB97M-V": 0.3, "spread": "0.18 eV (51%)"}, "desorption_barrier_of_the_by_product_eV": {"r²SCAN+rVV10": 0.22, "rev-vdW-DF2": 0.07, "optB88-vdW": 0.15, "HSE06-D3(BJ)": 0.08, "ωB97M-V": 0.18, "spread": "0.15 eV (68%)"}, "vibrations": "calculated and estimated", "log10_prefactor_per_second_at_250_C": 12.0, "notes_on_the_results": {"doubts": ["Its top has no imaginary vibration among the atoms that were moved, so it's very flat, or needs more of the face to move."]}}, "other_reactions": [{"equation": "CF₃C₂H₄SH → C₃H₄F₃S* + H*, by S–H scission, opening one of the face's Si–O bonds", "notes_on_the_results": {"doubts": ["At 250 °C its product mostly falls back.", "A path with a saddle 0.16 eV lower was passed over, for its poorer product or its other stages."]}}]}}, "inhibitor_layers": {"TiN(100)": {"form": "a layer of C₃H₄SF₃ from CF₃C₂H₄SH, held by S–Ti bonds (CF₃C₂H₄SH → C₃H₄SF₃* + ½ H₂)", "doubts": ["Some of these results are doubtful; see the notes after them."], "molecules_in_the_cell": 10, "molecules_per_nm2": 5.6, "height_Å": 6.5, "bonds_to_the_face": {"S–Ti": {"for_each_molecule": 2.0, "mean_Å": 2.61}}, "share_of_the_face_hidden_from_above": 1.0, "widest_opening_from_above_Å": 0.0, "widest_opening_with_one_missing_Å": 1.2, "energy_of_adding_the_first_eV": {"r²SCAN+rVV10": -1.69, "rev-vdW-DF2": -1.35, "optB88-vdW": -1.58, "spread": "0.34 eV (20%)"}, "loss_by_heat": {"equation": "C₃H₄F₃S* → C₃H₄F₃* + S*", "doubts": ["Like thiolates on this face pass their alkyl to a neighbour's S, over far lower tops. No such path was calculated here, so the layer may go sooner than this.", "Some of these results are doubtful; see the notes after them."], "reaction_energy_eV": {"r²SCAN+rVV10": 2.29, "rev-vdW-DF2": 2.46, "optB88-vdW": 2.33, "spread": "0.17 eV (7%)"}, "vibrations": "calculated and estimated", "notes_on_the_results": {"doubts": ["By r²SCAN+rVV10 at 250 °C its product mostly falls back, so its rate of crossing is an upper limit on its decomposing by this path.", "Bonds other than its own changed too, and the energies include that.", "In C₃H₄F₃S* → C₃H₄F₃* + S* nothing was followed to the gas. Its products lie where the path ended, which may be far above their lowest places. So the molecule may decompose nearly as fast as it crosses that top.", "The layer is crowded, in that its weakest molecule gains 0.6 eV less than a lone one in r²SCAN+rVV10. Any one molecule's loss can relieve that, so a fast loss may only thin the layer."]}}, "notes_on_the_results": {"doubts": ["The program warned of the cell with 5 molecules (density in vacuum).", "The program warned of the cell with 6 molecules (density in vacuum).", "The program warned of the cell with 7 molecules (density in vacuum).", "The program warned of the cell with 8 molecules (density in vacuum).", "The program warned of the cell with 9 molecules (density in vacuum).", "The program warned of the cell with 10 molecules (density in vacuum).", "The program warned of the cell with 11 molecules (density in vacuum)."]}}, "SiO₂": {"form": "a layer of C₃H₄SF₃ from CF₃C₂H₄SH, held by S–Si bonds, in place of some of the face's OH (CF₃C₂H₄SH + OH* → C₃H₄SF₃* + H₂O)", "molecules_in_the_cell": 5, "molecules_per_nm2": 3.4, "height_Å": 3.6, "bonds_to_the_face": {"S–Si": {"for_each_molecule": 1.0, "mean_Å": 2.11}}, "share_of_the_face_hidden_from_above": 0.9, "widest_opening_from_above_Å": 1.9, "widest_opening_with_one_missing_Å": 3.1, "face's_protons_left_in_the_cell": {"O–H": 1}, "energy_of_adding_the_first_eV": {"r²SCAN+rVV10": 0.26, "rev-vdW-DF2": 0.23, "optB88-vdW": 0.1, "HSE06-D3(BJ)": 0.14, "ωB97M-V": 0.24, "spread": "0.16 eV (62%)"}, "notes_on_the_results": {"doubts": ["By r²SCAN+rVV10 this form wouldn't be taken up in 100 s at 100 Pa and then stay for a second, between 100 and 300 °C, so the layer may not form.", "At 200 °C, with the inhibitor at 100 Pa and what it gives off at 0.1 Pa, this layer's free energy is about 2.0 eV a cell above that of the clean face, by r²SCAN+rVV10 and a lone molecule's thermal terms. So it would fill only with more of the inhibitor, or less of that gas."]}}}, "precursor_on_a_full_layer": {"TiN(100)": {"cell": "1.78 nm², with 270 atoms in the slab and its layer, 2×2 k-points and a cutoff of 570 eV", "not_searched": ["The clean face's reaction Ru(tmm)(CO)₃ → C₇H₅O₃Ru* + H*, by C–H scission, with the H going to the face's N wasn't searched here.", "The clean face's reaction Ru(tmm)(CO)₃ → RuC₇H₆O₃*, with new covalent bonds wasn't searched here."], "whole_molecule": {"held_by": "no bond or hydrogen bond, going by distances", "shortest_distances_Å": {"its H to an inhibitor's F": 2.62}, "height_of_its_Ru_above_the_undisturbed_layer's_highest_heavy_atom_Å": 4.4, "bader_charge_of_the_bound_molecule_e": 0.02, "binding_energy_eV": {"r²SCAN+rVV10": -0.3, "rev-vdW-DF2": -0.22, "optB88-vdW": -0.37, "spread": "0.15 eV (50%)"}, "vibrations": "estimated", "desorption": {"log10_rate_constant_per_second": {"r²SCAN+rVV10": ["at once", "at once", "at once"], "rev-vdW-DF2": ["at once", "at once", "at once"], "optB88-vdW": ["at once", "at once", "at once"]}}}}, "SiO₂": "It wasn't calculated, since this layer isn't shown to stay at any of these temperatures, by any of the methods."}, "precursor_on_a_layer_with_one_molecule_missing": {"TiN(100)": {"cell": "1.78 nm², with 259 atoms in the slab and its layer, 2×2 k-points and a cutoff of 570 eV", "not_searched": ["The clean face's reaction Ru(tmm)(CO)₃ → C₇H₅O₃Ru* + H*, by C–H scission, with the H going to the face's N wasn't searched here.", "The clean face's reaction Ru(tmm)(CO)₃ → RuC₇H₆O₃*, with new covalent bonds wasn't searched here."], "whole_molecule": {"held_by": "no bond or hydrogen bond, going by distances", "shortest_distances_Å": {"its O to an inhibitor's F": 2.79}, "height_of_its_Ru_above_the_undisturbed_layer's_highest_heavy_atom_Å": 1.6, "bader_charge_of_the_bound_molecule_e": 0.03, "binding_energy_eV": {"r²SCAN+rVV10": -0.64, "rev-vdW-DF2": -0.47, "optB88-vdW": -0.78, "spread": "0.31 eV (48%)"}, "vibrations": "estimated", "desorption": {"log10_prefactor_per_second_at_250_C": 17.6, "log10_rate_constant_per_second": {"r²SCAN+rVV10": [11.3, 12.5, "at once"], "rev-vdW-DF2": ["at once", "at once", "at once"], "optB88-vdW": [9.6, 11.2, 12.2]}}}}, "SiO₂": "It wasn't calculated, since this layer isn't shown to stay at any of these temperatures, by any of the methods."}, "comparison": {"about": "These are calculated steps on ideal slabs, and no forecast of whether or where a film grows, even where the methods agree. A rule that we built on such steps called 22 of 50 published cases of selective deposition rightly (44%), where always saying “no selectivity” gets 25. What follows comes from the same states as the rates above. The precursor's uptake is how often an empty site gains it for at least a second. Where the bound molecule stays that long, every collision is assumed to count, less any that a calculated saddle before that state turns back. Otherwise it's the collisions times the chance of its likeliest reaction that leaves its central atom there. It has a range where a product can fall back or carry that atom off, or where the whole molecule, if it ignored its neighbours, would fill most sites but leaves within a second, as the further step that uses that state up takes a second or no time. Where r²SCAN+rVV10 has a by-product leave within that second, its calculated exit is the further step, and gives no range. By our own criterion the inhibitor stays where a lone molecule takes the layer's form within 100 s at 100 Pa, and then can't return to the gas within a second. A form that loses an H to a metal, or an acidic one to a bare metallic nitride's N or a metal's adsorbed O (whose hop to the metal is assumed), stays instead unless it's over 0.2 eV uphill in free energy, with that H adsorbed or gone as H₂ at 0.1 Pa, and always where we lack the H's energy. The layer is then taken to be complete, unless heat removes one of its molecules, or takes one over the top of a scission on a metal (other than a β hydrogen's), within a second, which may only thin it, and the precursor then has no rate. Nor has it where a form that wouldn't last crosses such a top, or loses one of two fragments other than H, sooner than it returns to the gas. Otherwise, where no form stays the surface is taken to be clean, though a few molecules may still break there, and where only another form does, whose layer wasn't calculated, the precursor has no rate. A layer is full by our own cut-off on what a further molecule gains, and a missing molecule's site is as it was before the inhibitor came. Further bonds, cross-links and reactions of a molecule's leftover ligands are left out, and only a few sorts of loss were searched. A form that has given off a by-product is assumed not to return, though on a hydroxylated oxide it might, by taking a neighbouring OH's proton.", "the_inhibitor's_fate": {"TiN(100)": {"note": "These leave out a possible way of decomposing, which wasn't searched.", "r²SCAN+rVV10": ["stays", "stays", "stays"], "rev-vdW-DF2": ["stays", "stays", "stays"], "optB88-vdW": ["stays", "stays", "stays"]}, "SiO₂": {"r²SCAN+rVV10": ["reacts too slowly to stay", "reacts too slowly to stay", "reacts too slowly to stay"], "rev-vdW-DF2": ["reacts too slowly to stay", "reacts too slowly to stay", "reacts too slowly to stay"], "optB88-vdW": ["reacts too slowly to stay", "reacts too slowly to stay", "reacts too slowly to stay"], "HSE06-D3(BJ)": ["reacts too slowly to stay", "reacts too slowly to stay", "reacts too slowly to stay"], "ωB97M-V": ["reacts too slowly to stay", "reacts too slowly to stay", "reacts too slowly to stay"]}}, "log10_of_the_precursor's_uptake_on_TiN(100)_over_that_on_SiO₂": {"without the inhibitor": {"r²SCAN+rVV10": [7.6, "6.8 to 8.0", "3.2 to 9.5"], "rev-vdW-DF2": ["5.3 to 7.1", "2.6 to 7.3", "0.3 to 8.0"], "optB88-vdW": [4.2, "1.8 to 5.7", "-0.4 to 6.8"], "spread": [3.4, 5.0, 3.6]}}, "at_250_C": {"the inhibitor": "By r²SCAN+rVV10, on TiN(100) the inhibitor stays, and on SiO₂ it reacts too slowly to stay. On TiN(100) the layer's form lasts only if the H that it loses is carried off. On TiN(100) the layer may decompose far sooner than calculated, by a scission that wasn't searched. On TiN(100) no rate is given for the layer's loss by H₂.", "without the inhibitor": "By r²SCAN+rVV10, on TiN(100) the precursor is taken up by reacting (Ru(tmm)(CO)₃ → Ru(tmm)(CO)₂* + CO*), at about 10^3 s⁻¹, or at about 10^4 s⁻¹ if the product of another path (Ru(tmm)(CO)₃ → RuC₇H₆O₃*, with new covalent bonds), which can fall back, is used up at once. On SiO₂ the precursor is taken up by reacting (O–H* + Ru(tmm)(CO)₃ → O–Ru(CO)₃(tmm·H)*), at about 10^-4 s⁻¹. Its calculated uptake is at least tenfold faster on TiN(100) by all 3 methods."}}, "run_times": {"about": "Measured hours of all the calculations that this pair draws on, most of which other records share. A card is a GPU.", "programs": ["dft", "dft", "PET-MAD-S 1.6.0", "dft-python", "simple-dftd3 1.7"], "r²SCAN+rVV10": {"core_hours": 2855.66}, "rev-vdW-DF2": {"core_hours": 210.23}, "optB88-vdW": {"core_hours": 232.43}, "HSE06-D3(BJ)": {"core_hours": 35.2, "card_hours": 0.06}, "ωB97M-V": {"core_hours": 68.49, "card_hours": 0.13}, "searches, and other runs": {"core_hours": 846.76, "card_hours": 0.27}}}